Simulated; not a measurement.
{"material": "Cu(111) on PtSi(210) (MnP structure)", "family": "metal films on silicides and a germanide", "design": {"metal": "Cu(111)", "substrate": "PtSi(210)"}, "interface": "Cu(111) on PtSi(210) (MnP structure)", "metal_structure": "fcc", "model": "A clean film on a clean face, at 0 K. It is strained to a common cell with at least six of its atoms to a layer, and never to a smaller one or a multiple of that, even where the two lattices match, so it usually meets the face at many different sites. The work of adhesion is the work to part them, or twice the metal's surface energy if that is less. The contact angle follows from it by the Young–Dupré equation.", "method": "r²SCAN+rVV10 with PAW at 450 eV, in the DFT code. The learned potential PET-MAD searched for the face's reconstruction and the film's placing, and DFT relaxed the lowest that it found, with the ceramic's lower half held and the film's outer layers rigid. There is no dipole correction. Each material's crystal and surface energy, and an insulator's band edges, were calculated once beforehand, and aren't among this design's timed runs.", "check_against_measurements": {"summary": "No measurement of wetting was found for these crystals, so the values are unchecked. On insulating oxides and halides, the same method's changes were 0.73 J/m² off, against 0.84 for predicting none.", "properties": {}}, "work_of_adhesion_J_per_m2": 2.66, "work_to_part_J_per_m2": 2.66, "work_to_part_before_sides_relax_J_per_m2": 2.93, "work_to_part_by_PET_MAD_J_per_m2": 2.1, "given_back_as_sides_relax_J_per_m2": {"film": 0.18, "ceramic": 0.09}, "contact_angle_degrees": 64, "metal_surface_energy_J_per_m2": 1.85, "ceramic_surface_energy_mean_of_both_faces_J_per_m2": 1.63, "first_layer_above_highest_ceramic_atom_angstrom": 1.69, "first_layer_to_nearest_ceramic_atom": {"Cu–Si": {"least_angstrom": 2.26, "mean_angstrom": 2.69, "film_atoms": 19, "film_atoms_near_the_least": 11, "near_means_within_angstrom": 0.35}, "Cu–Pt": {"least_angstrom": 2.45, "mean_angstrom": 2.8, "film_atoms": 19, "film_atoms_near_the_least": 11, "near_means_within_angstrom": 0.35}}, "in_the_top_angstrom_of_a_cell_of_the_bare_face": "2 Si and 2 Pt", "area_angstrom2": 108.2, "film_principal_strains": [0.0677, -0.0282], "angle_as_laid_between_film_shortest_in_plane_bond_and_face_shortest_repeat_degrees": 10.9, "k_mesh": [3, 2, 1], "crystals": ["PtSi is indexed in Pnma, with a = 5.602 Å, b = 3.598 Å, c = 5.934 Å, as DFT relaxed it. It started from the Crystallography Open Database's entry 2106969, which PET-MAD relaxed first."], "structure_relaxed_by_PET_MAD": {"cell_angstrom": [[-9.12, 0.0, 0.0], [0.0, -11.868, 0.0], [0.0, 0.0, 27.052]], "elements": ["Si", "Si", "Si", "Si", "Pt", "Pt", "Pt", "Pt", "Pt", "Pt", "Pt", "Pt", "Si", "Si", "Si", "Si", "Si", "Si", "Si", "Si", "Pt", "Pt", "Pt", "Pt", "Pt", "Pt", "Pt", "Pt", "Si", "Si", "Si", "Si", "Si", "Si", "Si", "Si", "Pt", "Pt", "Pt", "Pt", "Pt", "Pt", "Pt", "Pt", "Si", "Si", "Si", "Si", "Si", "Si", "Si", "Si", "Pt", "Pt", "Pt", "Pt", "Pt", "Pt", "Pt", "Pt", "Si", "Si", "Si", "Si", "Cu", "Cu", "Cu", "Cu", "Cu", "Cu", "Cu", "Cu", "Cu", "Cu", "Cu", "Cu", "Cu", "Cu", "Cu", "Cu", "Cu", "Cu", "Cu", "Cu", "Cu", "Cu", "Cu", "Cu", "Cu", "Cu", "Cu", "Cu", "Cu", "Cu", "Cu", "Cu", "Cu", "Cu", "Cu", "Cu", "Cu", "Cu", "Cu", "Cu", "Cu", "Cu", "Cu", "Cu", "Cu", "Cu", "Cu", "Cu", "Cu", "Cu", "Cu", "Cu", "Cu", "Cu", "Cu", "Cu", "Cu", "Cu", "Cu", "Cu", "Cu", "Cu", "Cu", "Cu", "Cu", "Cu", "Cu", "Cu", "Cu", "Cu", "Cu", "Cu", "Cu", "Cu", "Cu", "Cu"], "positions_angstrom": [[-1.328, -2.23, 5.5], [-1.328, -8.164, 5.5], [-5.888, -0.741, 5.501], [-5.888, -6.675, 5.501], [-3.506, -1.153, 5.881], [-3.506, -7.087, 5.881], [-8.067, -1.817, 5.883], [-8.067, -7.752, 5.883], [-4.966, -4.889, 6.846], [-4.966, -10.823, 6.846], [-0.406, -4.015, 6.846], [-0.406, -9.949, 6.846], [-2.42, -5.294, 6.981], [-2.42, -11.229, 6.981], [-6.98, -3.608, 6.982], [-6.98, -9.543, 6.982], [-8.96, -0.367, 7.447], [-8.96, -6.301, 7.447], [-4.399, -2.604, 7.444], [-4.399, -8.538, 7.444], [-6.331, -1.231, 8.015], [-6.331, -7.165, 8.015], [-1.772, -1.738, 8.015], [-1.772, -7.672, 8.015], [-7.828, -4.789, 8.986], [-7.828, -10.723, 8.986], [-3.268, -4.112, 8.986], [-3.268, -10.047, 8.986], [-5.278, -5.445, 9.333], [-5.278, -11.379, 9.333], [-0.718, -3.456, 9.333], [-0.718, -9.39, 9.333], [-7.186, -2.513, 9.818], [-7.198, -8.438, 9.799], [-2.624, -0.459, 9.813], [-2.629, -6.384, 9.81], [-0.063, -1.161, 10.155], [-0.056, -7.079, 10.118], [-4.593, -1.812, 10.142], [-4.618, -7.738, 10.137], [-1.518, -4.741, 11.169], [-1.534, -10.691, 11.153], [-6.049, -4.144, 11.175], [-6.111, -10.08, 11.131], [-8.057, -5.49, 11.615], [-8.095, -11.442, 11.653], [-3.496, -3.379, 11.657], [-3.53, -9.334, 11.624], [-5.465, -0.554, 12.03], [-5.459, -6.503, 12.072], [-0.907, -2.382, 12.092], [-0.9, -8.343, 12.022], [-2.939, -1.125, 12.402], [-2.882, -7.102, 12.322], [-7.44, -1.809, 12.338], [-7.498, -7.739, 12.313], [-4.279, -4.87, 13.327], [-4.516, -10.692, 13.306], [-8.88, -4.058, 13.314], [-9.028, -10.039, 13.322], [-1.776, -5.429, 13.624], [-2.071, -11.173, 13.676], [-6.345, -3.506, 13.628], [-6.622, -9.521, 13.618], [-4.888, -3.682, 15.503], [-2.439, -3.303, 15.22], [-9.135, -2.571, 15.442], [-6.748, -1.838, 15.299], [-5.298, -6.291, 15.388], [-2.976, -5.751, 15.544], [-0.505, -5.17, 15.541], [-7.285, -4.492, 15.49], [-5.578, -8.792, 15.528], [-3.26, -8.209, 15.25], [-0.89, -7.6, 15.216], [-7.621, -6.97, 15.258], [-6.164, -11.247, 15.398], [-3.661, -10.689, 15.617], [-1.322, -10.027, 15.552], [-8.03, -9.383, 15.556], [-4.295, -1.239, 15.19], [-1.881, -12.709, 15.457], [-8.602, -11.902, 15.317], [-6.179, -3.241, 17.486], [-3.718, -2.605, 17.374], [-1.322, -2.075, 17.471], [-8.05, -1.39, 17.407], [-6.594, -5.78, 17.453], [-4.25, -5.093, 17.501], [-1.855, -4.515, 17.479], [-8.566, -3.915, 17.504], [-7.016, -8.247, 17.475], [-4.588, -7.598, 17.429], [-2.185, -7.043, 17.416], [-8.926, -6.45, 17.445], [-7.537, -10.806, 17.48], [-5.144, -10.161, 17.527], [-2.742, -9.48, 17.501], [-0.332, -8.881, 17.49], [-5.616, -12.661, 17.371], [-3.212, -12.056, 17.517], [-0.817, -11.44, 17.475], [-7.48, -2.749, 19.496], [-5.08, -2.124, 19.496], [-2.68, -1.5, 19.496], [-0.28, -0.875, 19.496], [-7.96, -5.248, 19.496], [-5.56, -4.623, 19.496], [-3.16, -3.998, 19.496], [-0.76, -3.374, 19.496], [-8.44, -7.746, 19.496], [-6.04, -7.122, 19.496], [-3.64, -6.497, 19.496], [-1.24, -5.872, 19.496], [-8.92, -10.245, 19.496], [-6.52, -9.62, 19.496], [-4.12, -8.996, 19.496], [-1.72, -8.371, 19.496], [-7.0, -12.119, 19.496], [-4.6, -11.494, 19.496], [-2.2, -10.87, 19.496], [-4.6, -3.582, 21.552], [-2.2, -2.957, 21.552], [-8.92, -2.333, 21.552], [-6.52, -1.708, 21.552], [-5.08, -6.081, 21.552], [-2.68, -5.456, 21.552], [-0.28, -4.831, 21.552], [-7.0, -4.207, 21.552], [-5.56, -8.579, 21.552], [-3.16, -7.954, 21.552], [-0.76, -7.33, 21.552], [-7.48, -6.705, 21.552], [-6.04, -11.078, 21.552], [-3.64, -10.453, 21.552], [-1.24, -9.828, 21.552], [-7.96, -9.204, 21.552], [-4.12, -1.083, 21.552], [-1.72, -12.327, 21.552], [-8.44, -11.702, 21.552]]}, "structure_relaxed_by_DFT": {"cell_angstrom": [[-9.12, 0.0, 0.0], [0.0, -11.868, 0.0], [0.0, 0.0, 27.052]], "elements": ["Si", "Si", "Si", "Si", "Pt", "Pt", "Pt", "Pt", "Pt", "Pt", "Pt", "Pt", "Si", "Si", "Si", "Si", "Si", "Si", "Si", "Si", "Pt", "Pt", "Pt", "Pt", "Pt", "Pt", "Pt", "Pt", "Si", "Si", "Si", "Si", "Si", "Si", "Si", "Si", "Pt", "Pt", "Pt", "Pt", "Pt", "Pt", "Pt", "Pt", "Si", "Si", "Si", "Si", "Si", "Si", "Si", "Si", "Pt", "Pt", "Pt", "Pt", "Pt", "Pt", "Pt", "Pt", "Si", "Si", "Si", "Si", "Cu", "Cu", "Cu", "Cu", "Cu", "Cu", "Cu", "Cu", "Cu", "Cu", "Cu", "Cu", "Cu", "Cu", "Cu", "Cu", "Cu", "Cu", "Cu", "Cu", "Cu", "Cu", "Cu", "Cu", "Cu", "Cu", "Cu", "Cu", "Cu", "Cu", "Cu", "Cu", "Cu", "Cu", "Cu", "Cu", "Cu", "Cu", "Cu", "Cu", "Cu", "Cu", "Cu", "Cu", "Cu", "Cu", "Cu", "Cu", "Cu", "Cu", "Cu", "Cu", "Cu", "Cu", "Cu", "Cu", "Cu", "Cu", "Cu", "Cu", "Cu", "Cu", "Cu", "Cu", "Cu", "Cu", "Cu", "Cu", "Cu", "Cu", "Cu", "Cu", "Cu", "Cu", "Cu", "Cu"], "positions_angstrom": [[-1.328, -2.23, 5.5], [-1.328, -8.164, 5.5], [-5.888, -0.741, 5.501], [-5.888, -6.675, 5.501], [-3.506, -1.153, 5.881], [-3.506, -7.087, 5.881], [-8.067, -1.817, 5.883], [-8.067, -7.752, 5.883], [-4.966, -4.889, 6.846], [-4.966, -10.823, 6.846], [-0.406, -4.015, 6.846], [-0.406, -9.949, 6.846], [-2.42, -5.294, 6.981], [-2.42, -11.229, 6.981], [-6.98, -3.608, 6.982], [-6.98, -9.543, 6.982], [-8.96, -0.367, 7.447], [-8.96, -6.301, 7.447], [-4.399, -2.604, 7.444], [-4.399, -8.538, 7.444], [-6.331, -1.231, 8.015], [-6.331, -7.165, 8.015], [-1.772, -1.738, 8.015], [-1.772, -7.672, 8.015], [-7.828, -4.789, 8.986], [-7.828, -10.723, 8.986], [-3.268, -4.112, 8.986], [-3.268, -10.047, 8.986], [-5.278, -5.445, 9.333], [-5.278, -11.379, 9.333], [-0.718, -3.456, 9.333], [-0.718, -9.39, 9.333], [-7.229, -2.5, 9.813], [-7.234, -8.435, 9.786], [-2.665, -0.463, 9.804], [-2.673, -6.394, 9.801], [-0.1, -1.169, 10.177], [-0.083, -7.084, 10.118], [-4.625, -1.801, 10.169], [-4.656, -7.737, 10.144], [-1.575, -4.729, 11.138], [-1.585, -10.684, 11.14], [-6.104, -4.148, 11.15], [-6.179, -10.101, 11.115], [-8.091, -5.493, 11.57], [-8.143, -11.446, 11.639], [-3.529, -3.372, 11.63], [-3.571, -9.333, 11.596], [-5.534, -0.591, 12.089], [-5.514, -6.527, 12.106], [-0.964, -2.355, 12.15], [-0.961, -8.307, 12.044], [-2.988, -1.125, 12.444], [-2.949, -7.096, 12.313], [-7.525, -1.819, 12.374], [-7.549, -7.74, 12.297], [-4.326, -4.846, 13.274], [-4.564, -10.674, 13.261], [-8.937, -4.106, 13.264], [-9.068, -10.022, 13.283], [-1.831, -5.422, 13.574], [-2.133, -11.125, 13.643], [-6.404, -3.534, 13.597], [-6.662, -9.506, 13.591], [-4.925, -3.69, 15.448], [-2.473, -3.291, 15.126], [-9.146, -2.578, 15.36], [-6.756, -1.846, 15.231], [-5.324, -6.318, 15.297], [-3.021, -5.753, 15.466], [-0.55, -5.196, 15.485], [-7.326, -4.523, 15.431], [-5.572, -8.813, 15.46], [-3.269, -8.214, 15.1], [-0.898, -7.641, 15.159], [-7.634, -6.994, 15.135], [-6.182, -11.266, 15.342], [-3.684, -10.686, 15.546], [-1.333, -10.061, 15.511], [-8.049, -9.396, 15.496], [-4.303, -1.246, 15.077], [-1.883, -12.715, 15.356], [-8.596, -11.928, 15.212], [-6.202, -3.241, 17.413], [-3.735, -2.611, 17.301], [-1.336, -2.076, 17.376], [-8.058, -1.394, 17.324], [-6.594, -5.787, 17.371], [-4.263, -5.1, 17.421], [-1.877, -4.512, 17.398], [-8.586, -3.918, 17.426], [-7.024, -8.247, 17.386], [-4.585, -7.604, 17.337], [-2.186, -7.042, 17.32], [-8.92, -6.462, 17.356], [-7.546, -10.81, 17.401], [-5.153, -10.168, 17.451], [-2.759, -9.47, 17.414], [-0.339, -8.89, 17.414], [-5.619, -12.667, 17.296], [-3.216, -12.059, 17.425], [-0.818, -11.459, 17.397], [-7.486, -2.747, 19.408], [-5.086, -2.123, 19.408], [-2.686, -1.498, 19.408], [-0.285, -0.873, 19.408], [-7.966, -5.246, 19.408], [-5.566, -4.621, 19.408], [-3.166, -3.996, 19.408], [-0.765, -3.372, 19.408], [-8.446, -7.744, 19.408], [-6.046, -7.12, 19.408], [-3.646, -6.495, 19.408], [-1.245, -5.87, 19.408], [-8.926, -10.243, 19.408], [-6.526, -9.618, 19.408], [-4.126, -8.994, 19.408], [-1.726, -8.369, 19.408], [-7.006, -12.117, 19.408], [-4.606, -11.492, 19.408], [-2.206, -10.868, 19.408], [-4.606, -3.58, 21.464], [-2.206, -2.955, 21.464], [-8.926, -2.331, 21.464], [-6.526, -1.706, 21.464], [-5.086, -6.079, 21.464], [-2.686, -5.454, 21.464], [-0.285, -4.829, 21.464], [-7.006, -4.205, 21.464], [-5.566, -8.577, 21.464], [-3.166, -7.953, 21.464], [-0.766, -7.328, 21.464], [-7.486, -6.703, 21.464], [-6.046, -11.076, 21.464], [-3.646, -10.451, 21.464], [-1.246, -9.827, 21.464], [-7.966, -9.202, 21.464], [-4.126, -1.082, 21.464], [-1.726, -12.325, 21.464], [-8.446, -11.701, 21.464]]}, "run_times": ["search of a film's placings with PET-MAD (140 atoms): 152 s on 16 vCPUs (AMD EPYC).", "r²SCAN+rVV10 relaxation of a slab, 5 runs (64 to 140 atoms): 62 to 657 s each on 16 vCPUs (AMD EPYC, Intel Xeon)."]}